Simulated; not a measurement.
{"formula": "Cu2SiTe2Se", "space_group": "Cmc2_1", "property": "Bader charges", "method": {"name": "r²SCAN, with Bader's analysis of the density", "program": "our DFT code", "known_error": "In our tests on over 100 crystals, our DFT code's and VASP's mean charges of an element differed by 0.01 e in the median, and by about 0.3 e at most, in perchlorates, where our DFT code's match a calculation with all the electrons."}, "notes": ["A Bader charge is not an oxidation state: in a salt it's usually smaller, and in an alloy it also counts how the atoms share the space.", "Our own script averages the atoms' charges, and gives any maximum of the density on a bond between two like atoms of a non-metal or metalloid to those atoms.", "The values leave out spin–orbit coupling.", "The remaining notes are on the crystal's structure and ground state.", "r²SCAN puts Cu's and Ag's filled d levels too high, so such a compound's gap is typically 0.6 to 1.1 eV too narrow, and can close."], "values": {"mean_charges_e": {"Cu": 0.27, "Si": 1.13, "Te": -0.4, "Se": -0.87}, "mean_basin_volumes_Å3": {"Cu": 16.3, "Si": 15.1, "Te": 34.3, "Se": 28.7}}, "structure": {"cell": {"a": 12.328, "b": 7.022, "c": 6.695}, "sites": [["Cu", "8b", 0.1559, 0.1746, 0], ["Si", "4a", 0, 0.3454, 0.4967], ["Te", "8b", 0.1651, 0.1727, 0.3803], ["Se", "4a", 0, 0.34, 0.8654]], "relaxed_in": "r²SCAN", "starting_structure": "a calculated one from the Alexandria database"}, "ground_state": {"method": "r²SCAN", "program": "our DFT code", "energy_above_hull_meV_per_atom": 65, "magnetic_order": "none"}, "run_times": {"this_property": ["Our DFT code, r²SCAN single point with Bader charges (12 atoms, 128 k-points): 40 s on 4 vCPUs (AMD EPYC)."]}}